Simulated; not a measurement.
{"formula": "C4H2BrIN2", "space_group": "Pnma", "property": "band gap", "method": {"name": "HSE06, without phonons or spin–orbit coupling, but for the values that name the coupling", "program": "dft", "known_error": ""}, "notes": ["HSE06's band edges were sought on its k-mesh, at points where the ground state's bands lie at or near their edges, and where its own levels pointed to a narrower gap. So a place that symmetry doesn't fix is usually taken from those bands, and is only rough.", "The change that spin–orbit coupling makes to the gap is from HSE06 made self-consistent with it.", "Coordinates of k are in the reciprocal axes of the conventional cell."], "structure": {"cell": {"a": 6.054, "b": 6.48, "c": 15.994}, "sites": [["C", "4c", 0.0182, 0.25, 0.0053], ["C", "4c", 0.1177, 0.25, 0.9271], ["C", "4c", 0.3467, 0.25, 0.9234], ["C", "4c", 0.3556, 0.25, 0.0646], ["H", "4c", 0.3393, 0.25, 0.4883], ["H", "4c", 0.4357, 0.25, 0.8646], ["N", "4c", 0.1393, 0.25, 0.0752], ["N", "4c", 0.4671, 0.25, 0.9933], ["I", "4c", 0.0501, 0.25, 0.3257], ["Br", "4c", 0.4453, 0.25, 0.6707]], "relaxed_in": "r²SCAN+rVV10", "starting_structure": "a measured one from the Crystallography Open Database"}, "values": {"band_gap_eV": 3.87, "gap_type": "indirect", "valence_top_at": "Γ", "conduction_bottom_at": "near k = (0, 0.47, 0)", "least_direct_gap_eV": 4.05, "least_direct_gap_at": "Γ", "band_gap_with_spin_orbit_eV": 3.83, "least_direct_gap_with_spin_orbit_eV": 4.0}, "ground_state": {"method": "r²SCAN+rVV10", "program": "dft", "energy_above_hull_meV_per_atom": 366, "band_gap_eV": 3.06, "band_gap_with_spin_orbit_eV": 3.02, "magnetic_order": "none"}, "notes_on_the_results": {"notes": ["The remaining notes are on the crystal's structure and ground state.", "Its volume ends 6% smaller than in the measured structure from which it began. The calculation leaves out thermal and zero-point expansion."]}, "run_times": {"this_property": ["HSE06 single point with band energies, 2 runs (40 atoms): 24 s (12 k-points, bands at 9 k-points) and 29 s (8 k-points, bands at 1 k-point) on 16 vCPUs.", "HSE06+SOC single point with band energies (40 atoms, 8 k-points, bands at 1 k-point): 95 s on 32 vCPUs (Intel Xeon).", "Together these used 65 vCPU-minutes."]}}